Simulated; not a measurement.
{"series": "Splitting the dimer of LaZ3, in the gas", "what_changes": "the ligand Z", "about": "These values are gathered from the members' own records, and the series may have further members that aren't given here. A pair of members is compared in the methods that have both. The methods disagree on it if two put it in opposite orders, each by more than any stated margin, and it's otherwise too close to tell if one is within that margin. Signs are counted likewise. A percentage is null where the mean size is within the margin. Agreement between methods doesn't show that they're right.", "quantities": [{"quantity": "the reaction's enthalpy at 298 K, in kJ/mol", "methods_and_checks": ["Single points, in Gaussian bases, on PBE0-D3(BJ) structures, with shared vibrational and spin–orbit terms. CCSD(T) is in a triple-zeta basis, with MP2's correction to quadruple zeta. A member may never have been made. The check that follows covers only the members that are marked as within it. On 20 measured enthalpies of splitting dimers (halides of Li, Na, K, Al, Ga, In, Sn and Fe, and Al2Me6), ωB97M-V is off by a mean of 5 kJ/mol (3.1%), and passes the marks that were set beforehand."], "members": [{"member": "LaH3 (Z = H)", "note": "The dimer is bridged by 4 H.", "ωB97M-V": 292.5, "PBE0-D3(BJ)": 305.6, "r²SCAN-D4": 310.2, "ωB97M(2)": 305.7, "CCSD(T)": 298.5}, {"member": "LaMe3 (Z = Me)", "note": "The dimer is bridged by 4 Me.", "ωB97M-V": 228.0, "PBE0-D3(BJ)": 220.9, "r²SCAN-D4": 223.0, "ωB97M(2)": 236.7, "CCSD(T)": 230.5}, {"member": "LaEt3 (Z = Et)", "note": "The dimer is bridged by 4 Et.", "ωB97M-V": 201.3, "PBE0-D3(BJ)": 182.9, "r²SCAN-D4": 185.9, "ωB97M(2)": 207.8}, {"member": "La(nPr)3 (Z = nPr, propyl)", "note": "The dimer is bridged by 4 nPr.", "ωB97M-V": 188.6, "PBE0-D3(BJ)": 177.5, "r²SCAN-D4": 172.8, "ωB97M(2)": 196.2}, {"member": "La(iPr)3 (Z = iPr, isopropyl)", "note": "The dimer is bridged by 2 iPr.", "ωB97M-V": 165.7, "PBE0-D3(BJ)": 151.1, "r²SCAN-D4": 140.5, "ωB97M(2)": 170.6}, {"member": "La(iBu)3 (Z = iBu, isobutyl)", "note": "The dimer is bridged by 4 iBu.", "ωB97M-V": 180.3, "PBE0-D3(BJ)": 164.0, "r²SCAN-D4": 157.3, "ωB97M(2)": 183.3}, {"member": "La(tBu)3 (Z = tBu, tert-butyl)", "note": "The dimer is bridged by 2 tBu.", "ωB97M-V": 189.8, "PBE0-D3(BJ)": 164.3, "r²SCAN-D4": 155.2, "ωB97M(2)": 195.7}, {"member": "La(vinyl)3 (Z = vinyl, vinyl)", "note": "The dimer is bridged by 4 vinyl.", "ωB97M-V": 192.7, "PBE0-D3(BJ)": 186.0, "r²SCAN-D4": 184.0, "ωB97M(2)": 202.9, "CCSD(T)": 205.0}, {"member": "LaPh3 (Z = Ph)", "note": "The dimer is bridged by 2 Ph.", "ωB97M-V": 287.5, "PBE0-D3(BJ)": 253.5, "r²SCAN-D4": 246.4, "ωB97M(2)": 298.0}, {"member": "La(SiH3)3 (Z = SiH3, silyl)", "note": "The dimer is bridged by 4 SiH3. In PBE0-D3(BJ), [La(SiH3)3]2 has a rearranged form, with 2 Si–Si bonds formed, that is about 8 kJ/mol lower. The values are for the intact form.", "ωB97M-V": 346.1, "PBE0-D3(BJ)": 387.6, "r²SCAN-D4": 359.3, "ωB97M(2)": 357.9, "CCSD(T)": 341.5}, {"member": "La(SiMe3)3 (Z = SiMe3, trimethylsilyl)", "note": "The dimer is bridged by 4 SiMe3.", "ωB97M-V": 338.9, "PBE0-D3(BJ)": 347.8, "r²SCAN-D4": 327.8, "ωB97M(2)": 342.3}, {"member": "LaF3 (Z = F)", "note": "The dimer is bridged by 2 F.", "ωB97M-V": 216.6, "PBE0-D3(BJ)": 203.6, "r²SCAN-D4": 202.6, "ωB97M(2)": 222.3, "CCSD(T)": 228.3}, {"member": "LaCl3 (Z = Cl)", "note": "The dimer is bridged by 2 Cl.", "ωB97M-V": 194.9, "PBE0-D3(BJ)": 189.4, "r²SCAN-D4": 184.0, "ωB97M(2)": 202.9, "CCSD(T)": 205.8}, {"member": "LaBr3 (Z = Br)", "note": "The dimer is bridged by 3 Br.", "ωB97M-V": 199.2, "PBE0-D3(BJ)": 188.8, "r²SCAN-D4": 182.5, "ωB97M(2)": 205.0, "CCSD(T)": 207.3}, {"member": "LaI3 (Z = I)", "note": "The dimer is bridged by 3 I.", "ωB97M-V": 203.8, "PBE0-D3(BJ)": 196.8, "r²SCAN-D4": 182.0, "ωB97M(2)": 209.2, "CCSD(T)": 209.4}, {"member": "La(NCO)3 (Z = NCO, isocyanato)", "note": "No ligand's usual donor atom bridges the dimer, which other contacts hold together. ωB97M-V's reaction energy is 27 kJ/mol below CCSD(T)'s 323 (both electronic), so the main value is unsure.", "ωB97M-V": 292.1, "PBE0-D3(BJ)": 249.1, "r²SCAN-D4": 254.4, "ωB97M(2)": 301.2, "CCSD(T)": 318.8}, {"member": "La(NH2)3 (Z = NH2, amido)", "note": "The dimer is bridged by 4 NH2.", "ωB97M-V": 235.9, "PBE0-D3(BJ)": 215.0, "r²SCAN-D4": 216.7, "ωB97M(2)": 247.7, "CCSD(T)": 251.2}, {"member": "La(NHMe)3 (Z = NHMe, methylamido)", "note": "The dimer is bridged by 2 NHMe.", "ωB97M-V": 198.6, "PBE0-D3(BJ)": 194.4, "r²SCAN-D4": 183.9, "ωB97M(2)": 203.4, "CCSD(T)": 208.8}, {"member": "La(NHtBu)3 (Z = NHtBu, tert-butylamido)", "note": "The dimer is bridged by 2 NHtBu.", "ωB97M-V": 222.0, "PBE0-D3(BJ)": 212.8, "r²SCAN-D4": 199.0, "ωB97M(2)": 220.7}, {"member": "La(NMe2)3 (Z = NMe2, dimethylamido)", "note": "The dimer is bridged by 2 NMe2.", "ωB97M-V": 206.6, "PBE0-D3(BJ)": 197.2, "r²SCAN-D4": 195.0, "ωB97M(2)": 208.7}, {"member": "La(NEtMe)3 (Z = NEtMe, ethylmethylamido)", "note": "The dimer is bridged by 2 NEtMe.", "ωB97M-V": 211.9, "PBE0-D3(BJ)": 202.8, "r²SCAN-D4": 190.0, "ωB97M(2)": 213.9}, {"member": "La(NEt2)3 (Z = NEt2, diethylamido)", "note": "The dimer is bridged by 2 NEt2.", "ωB97M-V": 213.0, "PBE0-D3(BJ)": 206.9, "r²SCAN-D4": 189.3, "ωB97M(2)": 213.3}, {"member": "La(OH)3 (Z = OH, hydroxo)", "note": "The dimer is bridged by 2 OH.", "ωB97M-V": 218.0, "PBE0-D3(BJ)": 208.8, "r²SCAN-D4": 205.7, "ωB97M(2)": 225.5, "CCSD(T)": 230.4}, {"member": "La(OMe)3 (Z = OMe, methoxo)", "note": "The dimer is bridged by 2 OMe.", "ωB97M-V": 207.7, "PBE0-D3(BJ)": 196.6, "r²SCAN-D4": 193.3, "ωB97M(2)": 214.1, "CCSD(T)": 220.1}, {"member": "La(OEt)3 (Z = OEt, ethoxo)", "note": "The dimer is bridged by 2 OEt.", "ωB97M-V": 224.7, "PBE0-D3(BJ)": 209.8, "r²SCAN-D4": 204.8, "ωB97M(2)": 229.6}, {"member": "La(OiPr)3 (Z = OiPr, isopropoxo)", "note": "The dimer is bridged by 2 OiPr.", "ωB97M-V": 236.5, "PBE0-D3(BJ)": 219.9, "r²SCAN-D4": 212.4, "ωB97M(2)": 239.3}, {"member": "La(OtBu)3 (Z = OtBu, tert-butoxo)", "note": "The dimer is bridged by 2 OtBu.", "ωB97M-V": 245.3, "PBE0-D3(BJ)": 229.8, "r²SCAN-D4": 219.2, "ωB97M(2)": 247.3}, {"member": "La(OSiMe3)3 (Z = OSiMe3, trimethylsiloxo)", "note": "The dimer is bridged by 2 OSiMe3.", "ωB97M-V": 258.5, "PBE0-D3(BJ)": 247.3, "r²SCAN-D4": 233.3, "ωB97M(2)": 258.2}, {"member": "La(SH)3 (Z = SH, sulfanyl)", "note": "The dimer is bridged by 4 SH.", "ωB97M-V": 273.4, "PBE0-D3(BJ)": 266.5, "r²SCAN-D4": 253.7, "ωB97M(2)": 283.7, "CCSD(T)": 280.3}, {"member": "La(SMe)3 (Z = SMe, methanethiolato)", "note": "The dimer is bridged by 4 SMe.", "ωB97M-V": 277.0, "PBE0-D3(BJ)": 276.4, "r²SCAN-D4": 254.3, "ωB97M(2)": 292.1, "CCSD(T)": 289.4}], "agreement": {"margin": 4.0, "all methods": {"on_each_member's_sign": {"agree": 30, "disagree": 0}, "on_each_pair's_order": {"agree": 376, "disagree": 13, "too_close_to_tell": 46}}, "PBE0-D3(BJ) against ωB97M-V": {"on_each_member's_sign": {"agree": 30, "disagree": 0}, "on_each_pair's_order": {"agree": 394, "disagree": 7, "too_close_to_tell": 34}, "mean_difference": -9.8, "mean_absolute_difference_as_percent_of_the_mean_size": 6.1, "mean_absolute_difference_in_changes_between_members_as_percent_of_their_mean_size": 28.4}, "r²SCAN-D4 against ωB97M-V": {"on_each_member's_sign": {"agree": 30, "disagree": 0}, "on_each_pair's_order": {"agree": 388, "disagree": 6, "too_close_to_tell": 41}, "mean_difference": -17.6, "mean_absolute_difference_as_percent_of_the_mean_size": 8.5, "mean_absolute_difference_in_changes_between_members_as_percent_of_their_mean_size": 25.6}, "ωB97M(2) against ωB97M-V": {"on_each_member's_sign": {"agree": 30, "disagree": 0}, "on_each_pair's_order": {"agree": 404, "disagree": 0, "too_close_to_tell": 31}, "mean_difference": 6.27, "mean_absolute_difference_as_percent_of_the_mean_size": 2.8, "mean_absolute_difference_in_changes_between_members_as_percent_of_their_mean_size": 9.5}, "CCSD(T) against ωB97M-V": {"on_each_member's_sign": {"agree": 15, "disagree": 0}, "on_each_pair's_order": {"agree": 90, "disagree": 0, "too_close_to_tell": 15}, "mean_difference": 9.92, "mean_absolute_difference_as_percent_of_the_mean_size": 4.4, "mean_absolute_difference_in_changes_between_members_as_percent_of_their_mean_size": 14.1}}}]}